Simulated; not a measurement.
{"formula": "V12O29", "space_group": "P-1", "property": "orbital make-up of the electronic states", "method": {"name": "r²SCAN+U (U = 1 eV on V), with Löwdin's projections of the states", "program": "our DFT code", "known_error": "In our tests on eleven compounds of Cr to Ni, VASP's U, which acts on other orbitals than our DFT code's, gave the d states 1 to 9 points more of the valence edge, in one made the lowest empty state another band's, and moved the d states' centre up by up to 0.4 eV and the anion's p down by up to 0.6 in the five where those were compared, while another choice of orbitals often changes a share by 10 to 60% of itself."}, "notes": ["Our DFT code projects the states on free atoms' orbitals, made orthogonal by Löwdin's method, and our own script averages over energy, so counts and shares are approximate.", "A shell's centre is the mean energy of the middle 80% of its filled states, over all its element's atoms, and its marks are the means around their 10% and 90% points. Its count includes its share of the bonds, so a formally empty shell has one too.", "What a shell has below the lowest energy that is counted, as in the 2s bands of N, O and F, is left out, so its count can be short.", "Energies are from the valence-band top, and states are counted down to −12 eV. A shell may have gaps between its marks, so its centre is a mean and needn't be a level. Weight in a distant band can pull a mark far out, and the centre too.", "The U lowers the filled states of the shell that it acts on and raises the empty ones, so these figures depend on its size.", "The shares of the highest filled and the lowest empty state are means over any states that are degenerate with them. Those within 0.3 eV can differ, since a flatter band nearby can outweigh that state.", "The rest of the states lies in shells that aren't named, such as most elements' outer s, or in no orbital, as between the atoms. Most metals' empty p shells aren't projected on, so their neighbours' counts and shares take in part of that weight.", "The remaining notes are on the crystal's structure and ground state.", "r²SCAN+U can choose the wrong magnetic order, or give one to a crystal that really has none.", "A U can give moments to a compound with one d electron that really has none, as it does the metal SrVO₃, and VO₂, whose ions really pair.", "With a U, an order of the d orbitals can distort a crystal far more than it really does."], "caution": "The crystal's structure or ground state is in some doubt; see the notes after the results.", "structure": {"cell": {"a": 7.184, "b": 10.15, "c": 14.14, "alpha": 78.09, "beta": 82.69, "gamma": 89.99}, "sites": [["V", "2i", 0.0411, 0.3584, 0.3311], ["V", "2i", 0.054, 0.0367, 0.2848], ["V", "2i", 0.0995, 0.2914, 0.1076], ["V", "2i", 0.1603, 0.472, 0.8574], ["V", "2i", 0.1747, 0.1534, 0.7996], ["V", "2i", 0.2187, 0.4063, 0.6262], ["V", "2i", 0.2803, 0.588, 0.3798], ["V", "2i", 0.3252, 0.8474, 0.2008], ["V", "2i", 0.3386, 0.533, 0.1435], ["V", "2i", 0.4026, 0.7123, 0.8906], ["V", "2i", 0.4457, 0.9632, 0.7157], ["V", "2i", 0.4571, 0.6428, 0.6682], ["O", "2i", 0.0075, 0.2722, 0.4368], ["O", "2i", 0.0259, 0.0007, 0.3979], ["O", "2i", 0.0345, 0.5454, 0.3579], ["O", "2i", 0.062, 0.2259, 0.2558], ["O", "2i", 0.0667, 0.8667, 0.2376], ["O", "2i", 0.0907, 0.4897, 0.1685], ["O", "2i", 0.1011, 0.1395, 0.0985], ["O", "2i", 0.132, 0.3782, 0.969], ["O", "2i", 0.1454, 0.1104, 0.9127], ["O", "2i", 0.1466, 0.6542, 0.8851], ["O", "2i", 0.1824, 0.3351, 0.7762], ["O", "2i", 0.1866, 0.9814, 0.7495], ["O", "2i", 0.2002, 0.5928, 0.6995], ["O", "2i", 0.2218, 0.2557, 0.6134], ["O", "2i", 0.2495, 0.5025, 0.5016], ["O", "2i", 0.2794, 0.7427, 0.3834], ["O", "2i", 0.2978, 0.4039, 0.309], ["O", "2i", 0.312, 0.019, 0.2502], ["O", "2i", 0.3225, 0.6626, 0.2199], ["O", "2i", 0.3402, 0.3453, 0.1135], ["O", "2i", 0.3525, 0.8917, 0.0879], ["O", "2i", 0.3659, 0.6225, 0.0325], ["O", "2i", 0.4001, 0.8656, 0.8983], ["O", "2i", 0.4244, 0.5159, 0.8342], ["O", "2i", 0.4347, 0.1327, 0.763], ["O", "2i", 0.4401, 0.7752, 0.7421], ["O", "2i", 0.4634, 0.4551, 0.6419], ["O", "2i", 0.4743, 0.0009, 0.6026], ["O", "2i", 0.4765, 0.7275, 0.5621]], "relaxed_in": "r²SCAN+U (U = 1 eV on V)", "starting_structure": "a calculated one from the Materials Project"}, "values": {"filled_shells": {"V 3d": {"electrons_per_atom": 2.9, "centre_eV": -4.83, "lower_mark_eV": -6.5, "upper_mark_eV": -2.6}, "O 2p": {"electrons_per_atom": 4.7, "centre_eV": -4.16, "lower_mark_eV": -6.3, "upper_mark_eV": -2.4}}, "shares_within_0.3_eV_of_the_valence_band_top_percent": {"V 3d": 79, "O 2p": 20, "the rest": 1}, "shares_within_0.3_eV_of_the_conduction_band_bottom_percent": {"V 3d": 92, "O 2p": 7, "the rest": 1}, "shares_of_the_highest_filled_state_percent": {"V 3d": 73, "O 2p": 25, "the rest": 1}, "shares_of_the_lowest_empty_state_percent": {"V 3d": 95, "O 2p": 4}, "other_spins_edge_below_the_valence_band_top_eV": 1.68, "other_spins_edge_above_the_conduction_band_bottom_eV": 0.03, "top_and_bottom_have_opposite_spins": false}, "ground_state": {"method": "r²SCAN+U", "program": "our DFT code", "energy_above_hull_meV_per_atom": 29, "magnetic_order": "ferromagnetic"}, "notes_on_the_results": {"notes": ["The remaining notes are on the crystal's structure and ground state.", "The crystal's relaxation began in space group C2/m with 41 atoms in the primitive cell, and didn't keep that symmetry.", "The electrons with a U may settle in several states, and this is the lowest that a search found in this cell."]}, "run_times": {"this_property": ["Our DFT code, r²SCAN+U single point with density of states (82 atoms, 36 k-points, 192-point k-mesh for the density of states, spin-polarised): 26 min on 16 vCPUs (AMD EPYC)."]}}